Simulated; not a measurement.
{"property": "adsorption energy", "adsorbate": "HBr", "adsorbate_name": "hydrogen bromide", "adsorbate_formula": "HBr", "surface": "bare Re(0001)", "series": ["Adsorption of the hydrogen halides on bare Re(0001), changing the halogen", "Adsorption of HBr on the close-packed faces of bare metals, changing the metal"], "definition": "The energy of the slab with one adsorbate, less those of the relaxed clean slab and the free adsorbate, so that a negative one means binding. It has no zero-point, thermal or spin–orbit term.", "method": "Plane-wave PAW DFT, with a dipole correction and Gaussian smearing of 0.2 eV, extrapolated to none. r²SCAN+rVV10 relaxed the slabs at a cutoff of 570 eV with a shifted 2×2 mesh, and their energies are single points with a Γ-centred 3×3 mesh. rev-vdW-DF2, vdW-DF2 and RPBE each relaxed the lowest structure and its references again, with no search of its own (so a looser form may be lower in it) and with the slab scaled to its own lattice, at 510 eV (570 for vdW-DF2). The free adsorbate is in a box, at Γ with 0.01 eV of smearing. The DFT code's cutoffs are the middle of a smooth edge, and its single points have its search for lower electronic states. The slab's runs have no spin.", "slab": "The slab was cut from the bulk crystal, with 4 atomic layers. The lowest 2 are held at the bulk's places. Its cell has 64 Re, and one adsorbate on one side, which is 0.95 per nm².", "search": "The learned potential PET-MAD with D3 and another learned potential proposed poses from 208 starts and 24 further moves. DFT took a few steps in 12 trials, and went on to relax 7. The search was for the whole molecule, and didn't look for its reactions, whose products may lie much lower. Starts were put in contact, so a barrier may lie between the gas and a structure here.", "known_errors": "Against 16 measured energies of NH₃ and small organic molecules on Cu, Ag, Au and Pt, r²SCAN+rVV10 failed our check. It missed them by 0.22 eV on average (31% of their mean), always binding too strongly, and changes between like cases by 0.22 eV (42%). The other methods' errors in the energies were 11% in rev-vdW-DF2, 34% in vdW-DF2 and 55% in RPBE (4 cases). None of those adsorbates had Br. Against the RPA on its own structures, on Cu, Ru, Mo and TiN, r²SCAN+rVV10 bound molecules more strongly by 0.42 eV on average (44%, in 38 cases), and atoms and radicals by 0.45 eV (12%, in 17). rev-vdW-DF2 did so by 21% and 13%. In 70 random cases, two searches that were at least as thorough as this one differed by over 0.05 eV in five (by up to 1.2 eV, or about 50%), and in a sixth only one of them found a minimum with the molecule whole. So a lower structure is missed in a few per cent or more. In 25 cases, 1.3 to 2 times the area moved the energy by 0.02 eV on average (1%), and 0.19 at most. On ten metallic faces two more held layers moved CO's and O's energies by 0.06 eV on average (2%), and by 0.13 at most.", "adsorption_energy_eV": {"r²SCAN+rVV10": -0.52, "rev-vdW-DF2": -0.43, "vdW-DF2": -0.23, "RPBE": 0.01}, "agreement": "The functionals disagree on the sign, which is negative only in r²SCAN+rVV10, rev-vdW-DF2 and vdW-DF2. They span 0.53 eV, or 102% of r²SCAN+rVV10's value.", "lower_product_from_another_start": {"about": "So in r²SCAN+rVV10 the whole adsorbate is at best metastable. The barrier to this wasn't calculated and may be high, and other products may lie lower.", "binding": "It is split into Br (bonded to the surface's Re) and H (bonded to the surface's Re). Within the adsorbate 1 Br–H bond opened.", "energy_from_the_same_zero_eV": {"r²SCAN+rVV10": -2.99, "rev-vdW-DF2": -2.67, "vdW-DF2": -2.01, "RPBE": -2.07}}, "in_r²SCAN+rVV10": {"geometry": {"about": "A bond here is a distance within 0.4 Å of the sum of two covalent radii, or 0.3 Å with H.", "binding": "Its Br is bonded to 1 Re of the surface.", "bonds_to_the_surface": {"adsorbate Br to surface Re": {"ang": [2.76], "bond_index_ICOBI": [0.23]}}, "height_of_its_lowest_Br_over_the_outermost_Re_ang": 2.81, "its_most_changed_bonds_free_and_adsorbed_ang": {"Br–H": [[1.418, 1.438]]}, "largest_move_in_the_slab_but_for_H_ang": {"Re": 0.06}, "shortest_distance_to_its_periodic_images_ang": 9.82}, "parts_of_the_energy_eV": {"straining_the_slab": 0.04, "straining_the_adsorbate": 0.0, "joining_the_two_in_those_shapes": -0.56}, "rVV10's_term_within_the_whole_eV": -0.23, "bader_charges_e": {"net_on_the_adsorbate's_atoms": 0.04, "at_its_closest_bonds_before_and_after": {"adsorbate Br": [-0.13, -0.11], "surface Re": [-0.08, -0.01]}}, "dipole_of_the_free_adsorbate_debye": 0.83, "work_function_clean_and_covered_eV": [5.11, 4.57], "d_band_centre_of_the_clean_site_from_the_fermi_level_eV": {"Re": -0.39}, "vibrations": {"about": "Harmonic and unscaled. The slab is fixed but for atoms bonded to the adsorbate (unless 6.5 or more times as heavy as their partner), so some modes are partly the slab's. The zero-point change is with all of it fixed. The adsorbed list has only modes with over 12% of their kinetic energy on the adsorbate. Modes against the surface are rough, and those under 100 cm⁻¹ aren't listed.", "free_per_cm": [2640], "adsorbed_per_cm": [2440, 394, 114], "change_of_zero_point_energy_on_adsorption_eV": 0.03}, "structure": {"about": "In Å, from the slab's nearest atom, with z along the outward normal.", "cell_ang": [[11.006, 0.0, 0.0], [-5.503, 9.532, 0.0], [0.0, 0.0, 24.0]], "adsorbate": ["Br -0.01 -0.12 2.76", "H 0.03 1.27 3.15"], "nearest_atoms_of_the_slab": ["Re 0.00 0.00 0.00", "Re 1.39 2.39 -0.07", "Re -1.38 2.39 -0.07", "Re -1.38 -2.41 -0.06", "Re 1.38 -2.41 -0.06", "Re -2.76 -0.01 -0.07", "Re 2.77 -0.01 -0.06", "Re 0.00 4.76 -0.05", "Re 0.00 -1.59 -2.13", "Re -1.37 0.78 -2.14"]}}, "as_the_other_functionals_relaxed_it": {"rev-vdW-DF2": {"lattice_longer_by_percent": 0.5, "bond_from_its_Br_to_Re_ang": 2.77}, "vdW-DF2": {"lattice_longer_by_percent": 3.0, "binding": "Its Br is near enough to the surface's Re for a long or partial bond.", "distance_from_its_Br_to_Re_ang": 3.21}, "RPBE": {"lattice_longer_by_percent": 1.2, "bond_from_its_Br_to_Re_ang": 3.0}}, "orbital_levels_from_the_vacuum_eV": {"about": "An empty level within 1.2 eV of the vacuum is left out.", "r²SCAN+rVV10": {"free_adsorbate": {"highest_filled": -7.74}}}, "runs_below": "They are those on the slab with its adsorbate, and any that ran out of memory. The references' had like inputs, and are left out with their warnings. The first steps were stopped after six on purpose, which the DFT code can call a failure.", "run_times": ["relaxations with a learned potential, and not DFT (66 atoms): 8 s on one shared H100.", "search for poses with the learned potential PET-MAD-S 1.6.0 and D3 (66 atoms): 442 s on 16 vCPUs (AMD EPYC).", "r²SCAN+rVV10 first steps from several poses in the DFT code, 4 runs (66 atoms): 457 to 965 s each on 8 vCPUs (Intel Xeon).", "r²SCAN+rVV10 relaxation, 4 runs (66 atoms): 135 to 292 s each on 8 vCPUs (AMD EPYC, Intel Xeon).", "r²SCAN+rVV10 forces at displaced structures, for vibrations, in the DFT code (66 atoms): 1,067 s on 8 vCPUs (AMD EPYC).", "r²SCAN+rVV10 single point, 2 runs (66 atoms): 458 to 1,039 s each on 8 vCPUs (Intel Xeon).", "rev-vdW-DF2 relaxation, 2 runs (66 atoms): 64 to 153 s each on 8 vCPUs (AMD EPYC).", "rev-vdW-DF2 single point, 2 runs (66 atoms): 89 to 110 s each on 8 vCPUs (AMD EPYC, Intel Xeon).", "vdW-DF2 relaxation, 2 runs (66 atoms): 87 to 263 s each on 8 vCPUs (AMD EPYC, Intel Xeon).", "vdW-DF2 single point, 2 runs (66 atoms): 62 to 113 s each on 8 vCPUs (AMD EPYC, Intel Xeon).", "RPBE relaxation, 2 runs (66 atoms): 71 to 86 s each on 8 vCPUs (AMD EPYC).", "RPBE single point, 2 runs (66 atoms): 72 to 139 s each on 8 vCPUs (AMD EPYC, Intel Xeon)."]}